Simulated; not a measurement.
{"subject": "anatase TiO₂ with Ce on 6.25% of the Ti sites (1.8×10²¹ cm⁻³)", "series": ["Dopants on 6.25% of the Ti sites of anatase TiO₂ (1.8×10²¹ cm⁻³)", "Ce on Ti in anatase TiO₂"], "host": {"name": "anatase TiO₂", "space_group": "I4_1/amd", "conventional_vectors_ang": {"a": [3.778, 0.0, 0.0], "b": [0.0, 3.778, 0.0], "c": [0.0, 0.0, 9.58]}, "about": "Its lattice was relaxed beforehand in our DFT code, with r²SCAN.", "conduction_edge_at": "Γ", "valence_edge_at": "0.86 of the way from Γ to X"}, "cell": {"about": "One neutral dopant in a periodic cell with the undoped lattice, so the dopants form an ordered array, all of them substitutional, with no pairs, clusters or compensating defects. It doesn't show whether so much can be dissolved, or how much of it would be active in a real sample. In particular, one neutral dopant can't form a negative DX centre by taking another's electron.", "formula": "Ti15O32Ce", "nearest_dopants_apart_ang": 7.6, "vectors_ang": [[-7.555, 0.0, 0.0], [0.0, -7.555, 0.0], [-3.778, -3.778, 9.58]]}, "structure": {"method": "r²SCAN in VASP 6.6.1 (our patched build), on a k-mesh of 4×4×4, shifted off Γ, with our own optimiser. PBEsol first relaxed 6 starts with no symmetry in a cell of 96 atoms: the dopant on its site, with its neighbours moved out or in, with a bond broken in either of two ways, and shaken. r²SCAN then relaxed the lowest few there, each with the symmetry that it nearly had, and the best once more with no symmetry and a bond stretched. The lowest, and up to three others that might be lower at this concentration, were then relaxed in this cell. A form with less symmetry is taken only if it's lower by about 0.03 eV. In r²SCAN, a dopant whose valence differs from the replaced atom's began with a moment, and unless one is given lost it, or was lower without it. A hybrid's own relaxation, which wasn't run, might trap a carrier that this leaves free.", "site": "Ti site, beside 6 O", "point_group": "-42m", "keeps_the_site's_symmetry": true, "dopant's_move_ang": 0.0, "bonds_ang": ["O 2.108", "O 2.108", "O 2.108", "O 2.108", "O 2.233", "O 2.233"], "the_replaced_atom's_bonds_ang": ["O 1.932", "O 1.932", "O 1.932", "O 1.932", "O 1.988", "O 1.988"], "atoms_near_the_dopant_ang": ["Ce 0.000 0.000 0.000", "O 0.000 -2.025 -0.585", "O 2.025 0.000 0.585", "O 0.000 2.025 -0.585", "O -2.025 0.000 0.585", "O 0.000 0.000 2.233", "O 0.000 0.000 -2.233", "Ti 1.924 0.000 2.551", "Ti 0.000 -1.924 -2.551", "Ti -1.924 0.000 2.551", "Ti 0.000 1.924 -2.551"]}, "lattice_strain": {"method": "r²SCAN in VASP 6.6.1 (our patched build): the doped cell's stress, less the undoped cell's and corrected for the plane waves' cutoff and the forces left on its atoms, over the host's stiffness. This is the strain that would free the cell, to first order, averaged over the dopant's orientations. It includes the free carriers' own effect. The bands below are at the undoped lattice, and the gap's further change is the undoped host's under this strain, in r²SCAN.", "known_error": "Against measured lattices, for 17 dopants in Si, Ge, diamond, GaAs, GaSb and two oxides, the median error in the strain over the dopants' density was 0.25 Å³, or 9%, with every sign right, which passed our check. In those oxides, Nb's in SrTiO₃ was 1% too large, and Sn's in In₂O₃ 37% too small. It has no layered host.", "mean_linear_strain_percent": 1.115, "by_axis_percent": {"across c": 0.693, "along c": 1.957}, "linear_strain_over_the_dopants'_density_ang3": 6.09, "gap's_further_change_eV": 0.009}, "bands": {"method": "Each method is a self-consistent run in VASP 6.6.1 (our patched build) on the structure above, with a Gaussian smearing of 0.08 eV and no spin–orbit coupling. Our own script unfolds its orbitals by projecting them on the host's Bloch states. A doped cell's band edge is where most of the weight of the host's edge state has gone, so the dopant's own states may lie in the gap beyond it. Where the dopant splits degenerate states, an edge or valley is the mean of those that fold onto one k-point of the cell. Changes are from the same cell with no dopant, and an edge's own shift is against the mean potential at the cores of the host's atoms beyond the dopant's neighbours. A share on an atom is that of the weight within all the atoms' spheres. Carriers count as free where over half of their orbital (or 35%, if that gives a whole number of them) lies on the host's few states nearest the edge, or nearly all on its nearest dozen, and the edge itself holds some. Two filled orbitals that share one such state evenly count as one. The plane waves reach 430 eV, with the PAW files Ce_GW, O_GW and Ti_sv. The array folds host states near the conduction edge onto each other, and the dopant's self-consistent potential mixes them. The scattering potential is the root-mean-square matrix element between those that first become nearly level, about 0.12 eV from the edge and 0.66 Å⁻¹ apart, times the cell's volume. Where a second band is nearly level at the same wavevector, the mean includes the element with it too, which may be zero by symmetry. In the Born approximation the rate of scattering between them goes as its square. It isn't a mobility, and says nothing of scattering between other states. It's left out where the dopant mixes them strongly with further levels. Levels are from the doped cell's valence edge, and their ranges are over the k-points that were run. The dopant's own are the states with over a quarter of their weight on it, within the energies that were looked at.", "known_error": "For 11 isovalent dopants in tetrahedral hosts and In₂O₃, HSE06's change of gap, with the lattice free, always had the measured sign, and a median error of 0.02 eV, or 18% (15 to 34% in the meta-GGAs). It missed our check on the differences between one host's dopants. In our tests on F in ZnO and Al in Si, a cutoff of 620 eV with finer grids moved the meta-GGAs' change of gap, Fermi level and mass by at most 1%. For Al in 54 atoms of Si, a finer k-mesh moved HSE06's by 3%, 1% and under 1%. The array's shape matters. For 147 dopants in two shapes of cell, scaled to one concentration, r²SCAN's change of gap differed by a median of 0.012 eV (28% of it), and for one in ten by over 0.04 eV, or more than its own size.", "HSE06, a screened hybrid": {"k_mesh": "3×3×3, through Γ", "spin": "It was run without spin.", "outcome": "It gives no free carriers.", "undoped_gap_eV": 3.605, "gap_change_eV": 0.064, "conduction_edge": {"shift_eV": 0.022, "weight_kept_percent": 86, "on_the_dopant_percent": 0.3}, "valence_edge": {"shift_eV": -0.042, "weight_kept_percent": 92, "on_the_dopant_percent": 2.5, "split_between": [{"shift_eV": -0.418, "weight_percent": 9}, {"shift_eV": -0.077, "weight_percent": 19}, {"shift_eV": 0.035, "weight_percent": 62}]}, "gap_between_the_cell's_filled_and_empty_bands_at_the_k_points_run_eV": 3.577, "conduction_band_at_the_level_that_one_electron_for_each_dopant_would_reach": {"slope_over_the_undoped_band's": 0.97, "at_each_pair_of_k_points": [0.94, 0.92, 1.0, 1.0], "with_only_the_seven_nearest_put_down_to_the_array": 0.96, "with_the_array's_own_slowing": 0.9, "weight_kept_percent": 85, "on_the_dopant_percent": 6.1, "mostly_in_its_shell": "f", "on_the_replaced_atom_when_undoped_percent": 6.0}, "scattering_potential_for_electrons_eV_ang3": 62.0, "dopant's_own_levels": [{"shell": "f", "lies": "in the conduction band", "mean_eV": 4.62, "range_eV": [4.45, 4.95], "filled_percent": 0, "on_the_dopant_percent": 59}], "energies_looked_at_eV": [-1.1, 7.1], "notes": ["The cell's own gap is narrower than that between these edges, since other states lie between them."]}, "r²SCAN, a meta-GGA": {"k_mesh": "6×6×6, shifted off Γ", "spin": "It was run without spin.", "outcome": "It gives no free carriers.", "undoped_gap_eV": 2.548, "gap_change_eV": 0.058, "conduction_edge": {"shift_eV": 0.022, "weight_kept_percent": 85, "on_the_dopant_percent": 0.2}, "valence_edge": {"shift_eV": -0.036, "weight_kept_percent": 92, "on_the_dopant_percent": 3.0, "split_between": [{"shift_eV": -0.398, "weight_percent": 8}, {"shift_eV": -0.065, "weight_percent": 21}, {"shift_eV": 0.039, "weight_percent": 59}]}, "gap_between_the_cell's_filled_and_empty_bands_at_the_k_points_run_eV": 2.515, "scattering_potential_for_electrons_eV_ang3": 61.0, "dopant's_own_levels": [{"shell": "f", "lies": "in the conduction band", "mean_eV": 3.13, "range_eV": [2.75, 3.39], "filled_percent": 0, "on_the_dopant_percent": 80}], "energies_looked_at_eV": [-1.1, 5.9], "notes": ["The cell's own gap is narrower than that between these edges, since other states lie between them."]}, "TASK, a meta-GGA made for band gaps": {"k_mesh": "6×6×6, shifted off Γ", "spin": "It was run without spin.", "outcome": "It gives no free carriers.", "undoped_gap_eV": 2.994, "gap_change_eV": 0.062, "conduction_edge": {"shift_eV": 0.044, "weight_kept_percent": 84, "on_the_dopant_percent": 0.2}, "valence_edge": {"shift_eV": -0.018, "weight_kept_percent": 91, "on_the_dopant_percent": 3.1, "split_between": [{"shift_eV": -0.38, "weight_percent": 10}, {"shift_eV": -0.033, "weight_percent": 22}, {"shift_eV": 0.066, "weight_percent": 56}]}, "gap_between_the_cell's_filled_and_empty_bands_at_the_k_points_run_eV": 2.954, "scattering_potential_for_electrons_eV_ang3": 63.0, "dopant's_own_levels": [{"shell": "f", "lies": "in the conduction band", "mean_eV": 3.47, "range_eV": [3.13, 3.75], "filled_percent": 0, "on_the_dopant_percent": 83}], "energies_looked_at_eV": [-1.1, 6.3], "notes": ["The cell's own gap is narrower than that between these edges, since other states lie between them."]}, "LAK, a meta-GGA made for gaps and bonding": {"k_mesh": "6×6×6, shifted off Γ", "spin": "It was run without spin.", "outcome": "It gives no free carriers.", "undoped_gap_eV": 2.74, "gap_change_eV": 0.063, "conduction_edge": {"shift_eV": 0.027, "weight_kept_percent": 85, "on_the_dopant_percent": 0.2}, "valence_edge": {"shift_eV": -0.036, "weight_kept_percent": 92, "on_the_dopant_percent": 2.9, "split_between": [{"shift_eV": -0.06, "weight_percent": 19}, {"shift_eV": 0.039, "weight_percent": 61}]}, "gap_between_the_cell's_filled_and_empty_bands_at_the_k_points_run_eV": 2.714, "scattering_potential_for_electrons_eV_ang3": 62.0, "dopant's_own_levels": [{"shell": "f", "lies": "in the conduction band", "mean_eV": 3.28, "range_eV": [2.9, 3.57], "filled_percent": 0, "on_the_dopant_percent": 80}], "energies_looked_at_eV": [-1.0, 6.0], "notes": ["The cell's own gap is narrower than that between these edges, since other states lie between them."]}, "agreement": "The methods agree on the number of free carriers. At the undoped lattice the gap widens in HSE06, r²SCAN, TASK and LAK."}, "run_times": ["PBEsol relaxation of a doped cell in VASP, 6 runs (96 atoms): 1,274 to 4,396 s each on 8 vCPUs (AMD EPYC, Intel Xeon).", "r²SCAN relaxation of a doped cell in VASP, 2 runs (96 atoms): 1,726 to 6,794 s each on 32 vCPUs (Intel Xeon).", "r²SCAN relaxation of a doped cell in VASP (48 atoms): 2,804 s on 16 vCPUs (AMD EPYC).", "r²SCAN stress of the doped cell in VASP (48 atoms): 1,622 s on 16 vCPUs (AMD EPYC).", "r²SCAN stress of the undoped cell in VASP (48 atoms): 1,347 s on 16 vCPUs (AMD EPYC).", "r²SCAN bands of the doped cell in VASP (48 atoms): 1,164 s on 32 vCPUs (AMD EPYC).", "r²SCAN bands of the undoped cell in VASP (48 atoms): 564 s on 32 vCPUs (AMD EPYC).", "TASK bands of the doped cell in VASP (48 atoms): 2,121 s on 32 vCPUs (AMD EPYC).", "TASK bands of the undoped cell in VASP (48 atoms): 972 s on 32 vCPUs (AMD EPYC).", "LAK bands of the doped cell in VASP (48 atoms): 1,408 s on 32 vCPUs (AMD EPYC).", "LAK bands of the undoped cell in VASP (48 atoms): 686 s on 32 vCPUs (AMD EPYC).", "HSE06 bands of the doped cell in VASP (48 atoms): 10,807 s on 32 vCPUs (Intel Xeon).", "HSE06 bands of the undoped cell in VASP (48 atoms): 7,617 s on 32 vCPUs (AMD EPYC)."]}